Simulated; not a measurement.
{"formula": "BaTc2F11", "space_group": "I4/mcm", "property": "relaxed structure and formation energy", "method": {"name": "r²SCAN", "program": "dft", "known_error": "On oxides and halides in our tests, it missed measured formation enthalpies by 0.07 eV per atom and volumes by 1% on average. Its competing phases and elements may have used any of our builds. Put on one zero, their energies agreed within 0.13 meV per atom in nine of ten, but about one magnetic run in fifty ended in another state."}, "notes": ["A learned potential took the relaxation's first steps, and DFT finished it. No distortion of lower symmetry was looked for, except any that an order of spins or orbitals brings, so the crystal may be unstable against one.", "The hull is built from a list of measured and predicted phases of these elements, in the same method. Most of those were relaxed by a learned potential and then loosely by DFT, which in a few left the potential's cell as it was.", "In our tests the cohesive energies of 22 transition metals missed by 0.4 eV per atom on average, and a compound carries its elements' errors in proportion.", "The density takes Tc's mass number as 98.", "A label such as F1 counts that element's sites, in the structure's order.", "The formation energy is relative to bcc Ba, hcp Tc and F₂ molecules.", "Our list of phases has no other structure of this formula, so none was compared.", "Technetium has no stable isotope, so this crystal is radioactive.", "Its gap is called direct or indirect in the zone of the magnetic cell, which is twice as large as the crystal's primitive cell and folds its bands.", "r²SCAN can choose the wrong magnetic order, or give one to a crystal that really has none."], "caution": "Some of these results are doubtful; see the notes after them.", "structure": {"cell": {"a": 9.171, "c": 11.299}, "sites": [["Ba", "4a", 0, 0, 0.25], ["Tc", "8h", 0.1549, 0.6549, 0], ["F", "4d", 0, 0.5, 0], ["F", "8h", 0.2955, 0.7955, 0], ["F", "32m", 0.0523, 0.2402, 0.3802]], "relaxed_in": "r²SCAN", "before_relaxation": {"source": "a calculated one from the Alexandria database", "space_group": "I4/mcm", "cell": {"a": 9.355, "c": 11.318}, "sites": [["Ba", "4a", 0, 0, 0.25], ["Tc", "8h", 0.1544, 0.6544, 0], ["F", "4d", 0, 0.5, 0], ["F", "8h", 0.2945, 0.7945, 0], ["F", "32m", 0.0528, 0.2407, 0.3789]]}}, "values": {"formation_energy_eV_per_atom": -2.788, "energy_above_hull_meV_per_atom": 17, "cohesive_energy_eV_per_atom": 4.52, "band_gap_eV": 0.14, "gap_is_direct": false, "least_direct_gap_eV": 0.15, "density_g_per_cm3": 3.79, "volume_Å3_per_atom": 16.97, "magnetic_order": "antiferromagnetic", "kind_of_order_is_decided_in_this_method": false, "net_moment_μB_per_formula_unit": 0.0, "dimensions_of_bonding": 3, "is_polar": false, "nearest_neighbours_Å": {"Tc–F": 1.82, "Ba–F": 2.69}, "neighbours": {"Ba": "8 F at 2.69 Å", "Tc": "6 F (1 at 1.82, 4 at 1.91 and 1 at 2.01 Å) [TcF₆ octahedron, uneven bonds]", "F1": "2 Tc at 2.01 Å (180° apart)", "F2": "1 Tc at 1.82 Å", "F3": "1 Tc at 1.91 Å and 1 Ba at 2.69 Å"}, "lowest_mixture_of_other_formulas": [{"formula": "BaTcF6", "space_group": "R-3", "share_of_atoms": 0.571, "formation_energy_eV_per_atom": -3.221, "structure_is_by_analogy": true}, {"formula": "TcF6", "space_group": "Pnma", "share_of_atoms": 0.25, "formation_energy_eV_per_atom": -2.158, "structure_is_from": "the Materials Project"}, {"formula": "TcF4", "space_group": "Fdd2", "share_of_atoms": 0.179, "formation_energy_eV_per_atom": -2.376, "structure_is_from": "our own calculations"}], "energy_above_that_mixture_meV_per_atom": 17}, "notes_on_the_results": {"notes": ["Through its 8 F, Ba shares corners with 8 Tc. Through its 6 F, Tc shares corners with 4 Ba and 1 Tc (Tc–F–Tc 180°).", "The relaxed crystal is itself among the listed phases, one from Alexandria.", "The magnetic order is undecided, since the lowest states are too close to rank with confidence.", "In its magnetic order, a distortion shifts atoms by up to 0.01 Å, which is averaged out in the structure that is given.", "Without a U, the gap in r²SCAN of a compound with moments on an open d shell can be several times too narrow."]}, "run_times": {"relaxation_and_ground_state": ["The learned potential PET-MAD, first guess at the structure, which DFT may not use (28 atoms): 14 s on 4 vCPUs (AMD EPYC).", "r²SCAN single point, 2 runs (28 atoms): 17 s (3×3×3 k-mesh, spin-polarised) and 20 s (75 k-points, light settings) on 4 vCPUs.", "r²SCAN single point, 14 runs (spin-polarised): from 13 s (28 atoms, 75 k-points, light settings) to 89 s (56 atoms, 48 k-points) on 16 vCPUs, summing to 8.0 min.", "r²SCAN relaxation, 7 runs (spin-polarised): from 40 s (56 atoms, 32 k-points, 6 steps) to 4.3 min (112 atoms, 24 k-points, 7 steps) on 16 vCPUs, summing to 12 min.", "r²SCAN single point, 2 runs (56 atoms, 48 k-points, spin-polarised): 7.7 to 9.2 min each on 4 vCPUs (Intel Xeon).", "r²SCAN single point, 3 runs (56 atoms, spin-polarised): from 93 s (108 k-points) to 3.6 min (240 k-points) on 16 vCPUs, summing to 7.9 min.", "r²SCAN relaxation (56 atoms, 48 k-points, spin-polarised, 2 steps): 4.8 min on 16 vCPUs (Intel Xeon).", "r²SCAN single point with band energies, 2 runs (56 atoms, 48 k-points, spin-polarised): 87 s (bands at 37 k-points) and 91 s (bands at 55 k-points) on 16 vCPUs (AMD EPYC).", "Together these used 11 vCPU-hours."]}}